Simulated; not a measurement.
{"formula": "LuNiC2", "space_group": "Amm2", "property": "formation and cohesive energy", "units": {"formation energy": "eV per atom", "cohesive energy": "eV per atom"}, "notes": ["These energies are for 0 K, without zero-point motion, and without spin–orbit coupling unless their method names it.", "The starting structure is a calculated one from the Materials Project, with 4 atoms in the primitive cell.", "A method without structure_from relaxed the crystal itself. Its time sums all of its runs on this crystal, with any search of magnetic orders. A method with structure_from starts from that ground state, whose runs its time leaves out, and so does one with relaxed_again_from, which then relaxes the crystal by its own method. Runs on elements and free atoms, which many crystals share, are mostly left out too. Machines differ, so like runs' times can differ severalfold. K-points are counted before symmetry."], "notes_on_several_methods": [{"methods": ["B3LYP", "HSE06", "HSE06+D3", "HSEsol", "PBE0", "r²SCAN0", "r²SCANh"], "note": "Elemental Ni's magnetic order and energy are in doubt, since its d orbitals have several states. In our tests in HSE06, a ferromagnet of lower symmetry lay 0.05 eV per atom below the cubic one that was compared."}], "calculated": {"the local density approximation": [{"method": "LDA", "program": "our DFT code", "notes": ["Its PAW files were made for PBE, and in tests two programs' LDA formation energies typically differed by 0.01 eV per atom, and by 0.02 in oxides."], "values": {"formation energy": -0.411}, "vCPU_hours": 0.14, "longest_run": "Our DFT code, LDA single point with band energies (4 atoms, 972 k-points, bands at 726 k-points): 20 s on 4 vCPUs (Intel Xeon)"}], "GGAs": [{"method": "BLYP", "program": "our DFT code", "values": {"formation energy": -0.287}, "vCPU_hours": 0.13, "longest_run": "Our DFT code, BLYP relaxation (4 atoms, 900 k-points, 7 steps): 20 s on 4 vCPUs (Intel Xeon)"}, {"method": "PBE", "program": "our DFT code", "values": {"formation energy": -0.306}, "vCPU_hours": 0.14, "longest_run": "Our DFT code, PBE relaxation (4 atoms, 900 k-points, 6 steps): 25 s on 4 vCPUs (Intel Xeon)"}, {"method": "PBEsol", "program": "our DFT code", "values": {"formation energy": -0.376}, "vCPU_hours": 0.14, "longest_run": "Our DFT code, PBEsol relaxation (4 atoms, 900 k-points, 6 steps): 21 s on 4 vCPUs (Intel Xeon)"}, {"method": "revPBE", "program": "our DFT code", "values": {"formation energy": -0.27}, "vCPU_hours": 0.15, "longest_run": "Our DFT code, revPBE single point with band energies (4 atoms, 972 k-points, bands at 674 k-points): 22 s on 4 vCPUs (Intel Xeon)"}, {"method": "RPBE", "program": "our DFT code", "values": {"formation energy": -0.259}, "vCPU_hours": 0.15, "longest_run": "Our DFT code, RPBE relaxation (4 atoms, 900 k-points, 6 steps): 33 s on 4 vCPUs (Intel Xeon)"}], "GGAs with dispersion forces": [{"method": "BEEF-vdW", "program": "VASP 6.6.1", "values": {"formation energy": -0.274}}, {"method": "optB86b-vdW", "program": "VASP 6.6.1", "values": {"formation energy": -0.384}}, {"method": "optB88-vdW", "program": "VASP 6.6.1", "values": {"formation energy": -0.378}}, {"method": "PBE+D3", "program": "our DFT code", "values": {"formation energy": -0.337}, "vCPU_hours": 0.12, "longest_run": "Our DFT code, PBE+D3 single point with band energies (4 atoms, 972 k-points, bands at 726 k-points): 19 s on 4 vCPUs (Intel Xeon)"}, {"method": "rev-vdW-DF2", "program": "VASP 6.6.1", "values": {"formation energy": -0.373}}, {"method": "revPBE+D3", "program": "our DFT code", "values": {"formation energy": -0.332}, "vCPU_hours": 0.13, "longest_run": "Our DFT code, revPBE+D3 single point with band energies (4 atoms, 972 k-points, bands at 726 k-points): 18 s on 4 vCPUs (Intel Xeon)"}, {"method": "rVV10", "program": "VASP 6.6.1", "values": {"formation energy": -0.282}}, {"method": "vdW-DF-cx", "program": "VASP 6.6.1", "values": {"formation energy": -0.402}}, {"method": "vdW-DF2", "program": "VASP 6.6.1", "values": {"formation energy": -0.259}}, {"method": "vdW-DF3-opt2", "program": "VASP 6.6.1", "values": {"formation energy": -0.377}}], "meta-GGAs": [{"method": "LAK", "program": "VASP 6.6.1", "values": {"formation energy": -0.26}, "notes_on_the_results": {"notes": ["Its formation energy is from hcp Lu (space group P6_3/mmc, ferromagnetic in LAK, unlike the real metal), ferromagnetic fcc Ni (space group Fm-3m) and graphite (space group P6_3/mmc)."]}}, {"method": "MS2", "program": "VASP 6.6.1", "values": {"formation energy": -0.264}}, {"method": "OFR2", "program": "VASP 6.6.1", "notes": ["In our tests this functional took one or more elements, which it isn't run on, to energies that seem too low by over 0.1 eV per atom. A compound could do the same."], "values": {"formation energy": -0.429}}, {"method": "r²SCAN", "program": "our DFT code", "values": {"formation energy": -0.414, "cohesive energy": 6.47}, "vCPU_hours": 0.16, "longest_run": "Our DFT code, r²SCAN single point with band energies (4 atoms, 972 k-points, bands at 726 k-points): 20 s on 4 vCPUs (AMD EPYC)", "notes_on_the_results": {"notes": ["Its formation energy is from hcp Lu (space group P6_3/mmc, ferromagnetic in r²SCAN, unlike the real metal; the moments lower it by about 25 meV per atom), ferromagnetic fcc Ni (space group Fm-3m) and graphite (space group P6_3/mmc)."]}}, {"method": "r²SCAN", "program": "VASP 6.6.1", "values": {"formation energy": -0.404, "cohesive energy": 6.45}, "notes_on_the_results": {"notes": ["Its formation energy is from hcp Lu (space group P6_3/mmc, ferromagnetic in r²SCAN, unlike the real metal; the moments lower it by about 25 meV per atom), ferromagnetic fcc Ni (space group Fm-3m) and graphite (space group P6_3/mmc)."]}}, {"method": "r²SCAN+D3", "program": "our DFT code", "values": {"formation energy": -0.427}, "vCPU_hours": 0.17, "longest_run": "Our DFT code, r²SCAN+D3 single point with band energies (4 atoms, 972 k-points, bands at 726 k-points): 25 s on 4 vCPUs (Intel Xeon)", "notes_on_the_results": {"notes": ["Its formation energy is from hcp Lu (space group P6_3/mmc, ferromagnetic in r²SCAN+D3, unlike the real metal; the moments lower it by about 25 meV per atom), ferromagnetic fcc Ni (space group Fm-3m) and graphite (space group P6_3/mmc)."]}}, {"method": "r²SCAN+D4", "program": "our DFT code", "values": {"formation energy": -0.423}, "vCPU_hours": 0.17, "longest_run": "Our DFT code, r²SCAN+D4 relaxation (4 atoms, 900 k-points, 6 steps): 29 s on 4 vCPUs (Intel Xeon)", "notes_on_the_results": {"notes": ["Its formation energy is from hcp Lu (space group P6_3/mmc, ferromagnetic in r²SCAN+D4, unlike the real metal; the moments lower it by about 25 meV per atom), ferromagnetic fcc Ni (space group Fm-3m) and graphite (space group P6_3/mmc)."]}}, {"method": "r²SCAN+rVV10", "program": "our DFT code", "values": {"formation energy": -0.44, "cohesive energy": 6.67}, "vCPU_hours": 0.15, "longest_run": "Our DFT code, r²SCAN+rVV10 relaxation (4 atoms, 900 k-points, 5 steps): 21 s on 4 vCPUs (Intel Xeon)", "notes_on_the_results": {"notes": ["Its formation energy is from hcp Lu (space group P6_3/mmc, ferromagnetic in r²SCAN+rVV10, unlike the real metal; the moments lower it by about 25 meV per atom), ferromagnetic fcc Ni (space group Fm-3m) and graphite (space group P6_3/mmc)."]}}], "hybrid functionals": [{"method": "B3LYP", "program": "our DFT code", "values": {"formation energy": -0.353}, "vCPU_hours": 4.6, "longest_run": "Our DFT code, B3LYP relaxation (4 atoms, 9×9×9 k-mesh, 7 steps): 6.7 min on 16 vCPUs (AMD EPYC)", "notes_on_the_results": {"notes": ["Its formation energy is from hcp Lu (space group P6_3/mmc, ferromagnetic in the lowest state that our search found in B3LYP, unlike the real metal), ferromagnetic fcc Ni (space group Fm-3m) and graphite (space group P6_3/mmc)."]}}, {"method": "HSE06", "program": "our DFT code", "values": {"formation energy": -0.355}, "vCPU_hours": 2.9, "longest_run": "Our DFT code, HSE06 relaxation (4 atoms, 9×9×9 k-mesh, 6 steps): 5.3 min on 16 vCPUs (AMD EPYC)", "notes_on_the_results": {"notes": ["Its formation energy is from hcp Lu (space group P6_3/mmc, ferromagnetic in the lowest state that our search found in HSE06, unlike the real metal; the moments lower it by about 45 meV per atom), fcc Ni (space group Fm-3m, antiferromagnetic in the lowest state that our search found in HSE06, unlike the real metal) and graphite (space group P6_3/mmc)."]}}, {"method": "HSE06+D3", "program": "our DFT code", "values": {"formation energy": -0.41}, "vCPU_hours": 4.4, "longest_run": "Our DFT code, HSE06+D3 relaxation (4 atoms, 9×9×9 k-mesh, 7 steps): 10 min on 16 vCPUs (AMD EPYC)", "notes_on_the_results": {"notes": ["Its formation energy is from hcp Lu (space group P6_3/mmc, ferromagnetic in the lowest state that our search found in HSE06+D3, unlike the real metal; the moments lower it by about 45 meV per atom), ferromagnetic fcc Ni (space group Fm-3m) and graphite (space group P6_3/mmc)."]}}, {"method": "HSEsol", "program": "our DFT code", "values": {"formation energy": -0.416}, "vCPU_hours": 4.8, "longest_run": "Our DFT code, HSEsol relaxation (4 atoms, 9×9×9 k-mesh, 7 steps): 11 min on 16 vCPUs (Intel Xeon)", "notes_on_the_results": {"notes": ["Its formation energy is from hcp Lu (space group P6_3/mmc, ferromagnetic in the lowest state that our search found in HSEsol, unlike the real metal), ferromagnetic fcc Ni (space group Fm-3m) and graphite (space group P6_3/mmc)."]}}, {"method": "PBE0", "program": "our DFT code", "values": {"formation energy": -0.357}, "vCPU_hours": 9.7, "longest_run": "Our DFT code, PBE0 relaxation (4 atoms, 9×9×9 k-mesh, 6 steps): 25 min on 16 vCPUs (Intel Xeon)", "notes_on_the_results": {"notes": ["Its formation energy is from hcp Lu (space group P6_3/mmc, ferromagnetic in the lowest state that our search found in PBE0, unlike the real metal), fcc Ni (space group Fm-3m, antiferromagnetic in the lowest state that our search found in PBE0, unlike the real metal) and graphite (space group P6_3/mmc)."]}}, {"method": "r²SCAN0", "program": "our DFT code", "values": {"formation energy": -0.386}, "vCPU_hours": 4.7, "longest_run": "Our DFT code, r²SCAN0 relaxation (4 atoms, 9×9×9 k-mesh, 6 steps): 7.0 min on 16 vCPUs (Intel Xeon)", "notes_on_the_results": {"notes": ["Its formation energy is from hcp Lu (space group P6_3/mmc, ferromagnetic in the lowest state that our search found in r²SCAN0, unlike the real metal), fcc Ni (space group Fm-3m, antiferromagnetic in the lowest state that our search found in r²SCAN0, unlike the real metal) and graphite (space group P6_3/mmc)."]}}, {"method": "r²SCANh", "program": "our DFT code", "values": {"formation energy": -0.419}, "vCPU_hours": 2.9, "longest_run": "Our DFT code, r²SCANh relaxation (4 atoms, 9×9×9 k-mesh, 5 steps): 3.7 min on 16 vCPUs (AMD EPYC)", "notes_on_the_results": {"notes": ["Its formation energy is from hcp Lu (space group P6_3/mmc, ferromagnetic in the lowest state that our search found in r²SCANh, unlike the real metal), ferromagnetic fcc Ni (space group Fm-3m) and graphite (space group P6_3/mmc)."]}}]}, "without_a_value": [{"methods": ["AM05 in VASP"], "why": "It ran, and gave no value of this that we count. Its report says: Elemental C couldn't be calculated in AM05, so there is no formation energy."}, {"methods": ["PBE+U in our DFT code"], "why": "Our set-up doesn't run it: PBE+U's Hubbard U and elements' energies were fitted to oxides, and don't hold in an alloy."}, {"methods": ["SCAN in VASP"], "why": "Our set-up doesn't run it."}, {"methods": ["revTPSS in VASP"], "why": "Our set-up doesn't run it."}]}